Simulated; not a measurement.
{"subject": "A step of wet etching: the Si–Si bond of SiH(OH)–SiH₂ in the ring SiH(OH)(SiH₂)₄, attacked in water by H₂O₂, as an oxidant, with 3 further water molecules", "context": "The cluster is a free molecule that stands for one site of amorphous silicon, with no lattice to hold it. The etchant is met in peroxide baths. Clusters and etchants are crossed systematically, so this needn't be a workable etch, and one step's rate isn't a film's etch rate.", "cluster_smiles": "O[SiH:1]1[SiH2][SiH2][SiH2][SiH2:2]1", "etchant_smiles": "[OH:3][OH:4]", "numbered_atoms": "1 is the centre, 2 leaves it, and 3 or an atom like it attacks, and parts from 4. Protons on N, O, S and halogens are free to move, so the names are of the starting forms.", "total_charge": 0, "method": {"search": "A learned potential (OrbMol-v2), with a correction for the solvent that we fitted to DFT, searched at random for the complexes, intermediates and saddles, with protons passing directly or by way of the other molecules. It kept only paths on which the named etchant breaks the named bond, though a water may bind the centre too, and which leave the cluster's other bonds whole. So an attack by another of the molecules, on another bond or on a capping group may be faster. Most of that search ran on a quicker network that we taught to copy the potential, which then refined the lowest. All structures are closed shells, so no path by way of radicals, or of the solid's own electrons and holes, was searched.", "structures_and_vibrations": "B3LYP-D4 in PySCF, in a C-PCM continuum of water with SMD's radii (but at least 2 Å for metals), then converged the lowest candidates, followed each saddle downhill to both its ends by relaxations in short steps, and gave the vibrations, by differences of its forces. Its basis is def2-SVP on H to F, and def2-TZVP on heavier atoms without the main groups' f functions, with diffuse functions on N, chalcogens and halogens. Every structure, vibration and energy here is from DFT or beyond. ", "energies": "Final energies are single points by PySCF, in the def2-TZVPD basis with density fitting, in SMD's continuum of water at 25 °C, with SMD18's radii for Br and I and at least 2 Å for each metal. Elements past Kr have def2's scalar-relativistic core potentials, and there is no other relativity, no spin–orbit coupling and no counterpoise correction. The second continuum is C-PCM, with 1.2 times the van der Waals radii (1.32 Å for H, and at least 2.4 Å for metals) and no surface tensions. The values in a vacuum are on the same structures. There most ions with two or more negative charges don't bind their last electrons, which only the basis holds in. CCSD(T) is a composite estimate of its basis limit in a vacuum, with ωB97M-V's solvation energy added: Hartree–Fock in quadruple zeta, MP2's correlation extrapolated from triple and quadruple zeta (both by PySCF), and Psi4's DLPNO-CCSD(T) less its local MP2 in triple zeta, with its normal cut-offs, but for a tight one on pairs and looser ones on triples. The bases are jun-cc-pV(n+d)Z for H, B to F and Al to Cl, cc-pwCVnZ for the d block, and aug-cc-pwCVnZ less its highest diffuse shell for the heavier p block, with core potentials from Cu on. The d block's outer cores and the heavier p block's d shells are correlated, and other cores are frozen. On 14 small reactions of ours, the local approximation was 0.014 eV (0.6% of their mean size) from canonical CCSD(T) on average, and at most 0.04 eV (3%), and bound every complex a little too weakly.", "charges_and_bond_orders": "Charges, Wiberg's bond orders (both in intrinsic atomic orbitals) and frontier levels are ωB97M-V's in SMD. Atoms are numbered by their lines in that point's own structure, and angles are in degrees.", "free_energies": "A free energy adds to each method's energy the zero-point and thermal terms of a rigid rotor and harmonic oscillator, with Grimme's free-rotor entropy for soft modes, at 1 mol/L. Each state is the lowest arrangement that was found for it, with no symmetry number or entropy of conformers, so values are for one bond. Changes of conformer and of hydrogen bonds, the moves of protons away from an intermediate's centre or within the reactants' and products' complexes, and a metal's uptake of water are all taken to be fast.", "barriers_and_rates": "The barrier is the largest rise in free energy along the path, from the separate reactants, their complex, or any intermediate that is reached before that rise's top. B3LYP-D4, with estimated thermal terms, judges which minima off the path are so reached. But where such a minimum seemed deep enough to raise the barrier, and its way in lay within about 30 kJ/mol of that top, ωB97M-V at 25 °C settles it for all methods. Every method's barrier is along the path that is lowest by ωB97M-V, which needn't be its own lowest. Rates are Eyring's, with no tunnelling or recrossing. The continuum is that of pure water at 25 °C at every temperature, which is a rough stand-in for a hot or concentrated bath, and its own entropy is counted in the energy. Bringing molecules together costs a gas's entropy here, so a barrier from the separate reactants probably grows too fast with temperature, by roughly 15 kJ/mol in 100 K, and these rates give no reliable activation energy."}, "known_errors": "These calculations missed their check against measurements, in every method. On 31 measured rates of molecules in water, ωB97M-V's barriers are 13 kJ/mol (17%) off on average, which is over a hundredfold in rate. It orders 49 of 53 clearly different pairs of molecules' rates rightly, but its differences are about as far off as the measured ones are large. Against 19 etch rates of Si, Ge and their compounds, each taken as one site's barrier, it's 27 kJ/mol (30%) off, and orders only 16 of 21 clear pairs rightly, so it doesn't predict selectivities. Its 22 activation energies are 30 kJ/mol (51%) too low on average. No molecule tested an oxidation, fluoride's attack on Si, or any bond of Si or Ge but Si–O, and nothing tested HfO₂, ZrO₂, a low-k film or any III–V compound but AlN. For Si–Si and Si–H bonds, ωB97M-V's barriers are 4 kJ/mol (5%) off on average against five etch rates of silicon, in baths with no oxidant. In our oxidations by peroxides, ωB97M-V is on average 14 kJ/mol (about 12% of the barrier) above CCSD(T) at 100 highest saddles whose O–O is over 1.7 Å, by up to 49, but on average level with it at 292 shorter ones. So a barrier with a long O–O is probably too high, and its choice between two mechanisms with unlike O–O lengths is unreliable. The products' complex is the lowest oxidised form that was found, which may lie further steps beyond the last saddle. In our own tests, three new searches in place of the one, with an earlier and less thorough way of following them up, moved 102 barriers by 4 kJ/mol (6%) on average, 13 of them by over 10, and by at most 26. Converging and vibrating the structures again in a triple-zeta basis on every atom moved 21 smaller cases' barriers by 1.2 kJ/mol (1.4%) on average, and by at most 4. The forces leave out the grid's response. Adding it, on a finer grid, moved 34 structures' free energies by 0.3 kJ/mol on average (0.4% of a typical barrier), and by at most 3.", "separate_reactants": {"about": "The zero of every level is the cluster alone at 1 mol/L, and the etchant together with its waters at 1 mol/L, each in the continuum.", "cluster": {"centre": "Si2", "centre's_charge": 0.72, "centre's_neighbours": [{"atoms": "Si2–Si6", "group": "SiH₂(Si), which leaves", "length_ang": 2.358, "bond_order": 0.95, "charge": 0.17}, {"atoms": "Si2–O1", "group": "OH", "length_ang": 1.673, "bond_order": 0.75, "charge": -0.9, "hydrogen_bonds_accepted": 0, "angle_from_the_leaving_atom": 116}, {"atoms": "Si2–Si3", "group": "SiH₂(Si)", "length_ang": 2.361, "bond_order": 0.95, "charge": 0.16, "angle_from_the_leaving_atom": 103}, {"atoms": "Si2–H8", "group": "H", "length_ang": 1.486, "bond_order": 0.93, "charge": -0.14, "angle_from_the_leaving_atom": 109}], "highest_filled_eV": -8.908, "lowest_empty_eV": 0.419}, "etchant_with_its_waters": {"molecules": "H₂O₂ + 3 H₂O", "highest_filled_eV": -10.452}}, "mechanism": "oxidation in several steps", "lowest_path_found": [{"point": "the reactants' complex", "molecules": "Si₅H₁₀O + H₂O₂ + 3 H₂O", "free_energy_at_25_C_kJ_per_mol": {"ωB97M-V": 23.1, "PBE0-D3(BJ)": 18.6, "r²SCAN-D4": 17.8, "LC-ωPBE-D3(BJ)": 23.7, "ωB97M-V in C-PCM": 26.5}, "energy_without_thermal_terms_by_ωB97M-V_kJ_per_mol": -39.6, "centre": "Si2", "centre's_charge": 0.71, "centre's_neighbours": [{"atoms": "Si2–Si6", "group": "SiH₂(Si), which leaves", "length_ang": 2.362, "bond_order": 0.95, "charge": 0.16}, {"atoms": "Si2–O1", "group": "OH", "length_ang": 1.673, "bond_order": 0.74, "charge": -0.89, "hydrogen_bonds_accepted": 1, "angle_from_the_leaving_atom": 111}, {"atoms": "Si2–Si3", "group": "SiH₂(Si)", "length_ang": 2.358, "bond_order": 0.95, "charge": 0.17, "angle_from_the_leaving_atom": 102}, {"atoms": "Si2–H13", "group": "H", "length_ang": 1.485, "bond_order": 0.93, "charge": -0.13, "angle_from_the_leaving_atom": 114}]}, {"point": "saddle 1", "what": "Between the two ends of its descents, Si2–O7 forms, H22 moves from O10 to O1, H27 moves from O11 to O10 and H29 moves from O7 to O11.", "unstable_mode_per_cm": "562i", "that_mode_mostly_changes": ["O11–H27", "O10–H27"], "free_energy_at_25_C_kJ_per_mol": {"ωB97M-V": 74.9, "PBE0-D3(BJ)": 69.7, "r²SCAN-D4": 54.6, "LC-ωPBE-D3(BJ)": 78.2, "ωB97M-V in C-PCM": 81.1}, "energy_without_thermal_terms_by_ωB97M-V_kJ_per_mol": 26.6, "centre": "Si2", "centre's_charge": 0.79, "centre's_neighbours": [{"atoms": "Si2–Si6", "group": "SiH₂(Si), which leaves", "length_ang": 2.351, "bond_order": 0.92, "charge": 0.15}, {"atoms": "Si2–O1", "group": "OH", "length_ang": 1.722, "bond_order": 0.65, "charge": -0.85, "hydrogen_bonds_accepted": 1, "angle_from_the_leaving_atom": 122}, {"atoms": "Si2–Si3", "group": "SiH₂(Si)", "length_ang": 2.368, "bond_order": 0.9, "charge": 0.15, "angle_from_the_leaving_atom": 110}, {"atoms": "Si2–O7", "group": "O(O)", "length_ang": 1.878, "bond_order": 0.41, "charge": -0.53, "hydrogen_bonds_accepted": 1, "angle_from_the_leaving_atom": 97}, {"atoms": "Si2–H13", "group": "H", "length_ang": 1.559, "bond_order": 0.74, "charge": -0.28, "angle_from_the_leaving_atom": 90}], "other_changing_bonds": [{"atoms": "O1–H22", "length_ang": 1.559, "bond_order": 0.17}, {"atoms": "O7–H29", "length_ang": 1.56, "bond_order": 0.17}, {"atoms": "O10–H22", "length_ang": 1.024, "bond_order": 0.66}, {"atoms": "O10–H27", "length_ang": 1.186, "bond_order": 0.44}, {"atoms": "O11–H27", "length_ang": 1.234, "bond_order": 0.4}, {"atoms": "O11–H29", "length_ang": 1.025, "bond_order": 0.67}], "other_imaginary_modes_counted_as_real_per_cm": ["6i"]}, {"point": "intermediate 1", "what": "an adduct", "molecules": "Si₅H₁₂O₃ + 3 H₂O", "free_energy_at_25_C_kJ_per_mol": {"ωB97M-V": 67.9, "PBE0-D3(BJ)": 65.1, "r²SCAN-D4": 54.7, "LC-ωPBE-D3(BJ)": 76.7, "ωB97M-V in C-PCM": 65.4}, "energy_without_thermal_terms_by_ωB97M-V_kJ_per_mol": 10.5, "centre": "Si2", "centre's_charge": 0.77, "centre's_neighbours": [{"atoms": "Si2–Si6", "group": "SiH₂(Si), which leaves", "length_ang": 2.417, "bond_order": 0.83, "charge": 0.13}, {"atoms": "Si2–O1", "group": "OH₂", "length_ang": 2.058, "bond_order": 0.3, "charge": -0.73, "hydrogen_bonds_accepted": 0, "angle_from_the_leaving_atom": 172}, {"atoms": "Si2–Si3", "group": "SiH₂(Si)", "length_ang": 2.352, "bond_order": 0.94, "charge": 0.16, "angle_from_the_leaving_atom": 96}, {"atoms": "Si2–O7", "group": "O(O)", "length_ang": 1.73, "bond_order": 0.67, "charge": -0.55, "hydrogen_bonds_accepted": 0, "angle_from_the_leaving_atom": 86}, {"atoms": "Si2–H13", "group": "H", "length_ang": 1.492, "bond_order": 0.86, "charge": -0.19, "angle_from_the_leaving_atom": 96}]}, {"point": "saddle 2", "what": "Between the two ends of its descents, Si6–O7 forms, Si2–Si6 breaks, O7–O8 breaks and H12 moves from O1 to O8.", "unstable_mode_per_cm": "446i", "that_mode_mostly_changes": ["O7–O8", "Si6–O7"], "free_energy_at_25_C_kJ_per_mol": {"ωB97M-V": 87.1, "PBE0-D3(BJ)": 72.4, "r²SCAN-D4": 41.6, "LC-ωPBE-D3(BJ)": 107.1, "ωB97M-V in C-PCM": 85.0}, "energy_without_thermal_terms_by_ωB97M-V_kJ_per_mol": 32.2, "centre": "Si2", "centre's_charge": 0.85, "centre's_neighbours": [{"atoms": "Si2–Si6", "group": "SiH₂(Si), which leaves", "length_ang": 2.473, "bond_order": 0.68, "charge": 0.16}, {"atoms": "Si2–O1", "group": "OH₂", "length_ang": 1.904, "bond_order": 0.39, "charge": -0.73, "hydrogen_bonds_accepted": 0, "angle_from_the_leaving_atom": 163}, {"atoms": "Si2–Si3", "group": "SiH₂(Si)", "length_ang": 2.353, "bond_order": 0.93, "charge": 0.15, "angle_from_the_leaving_atom": 95}, {"atoms": "Si2–O7", "group": "O(O)", "length_ang": 1.707, "bond_order": 0.69, "charge": -0.58, "hydrogen_bonds_accepted": 0, "angle_from_the_leaving_atom": 74}, {"atoms": "Si2–H13", "group": "H", "length_ang": 1.491, "bond_order": 0.86, "charge": -0.19, "angle_from_the_leaving_atom": 95}], "other_changing_bonds": [{"atoms": "Si6–O7", "length_ang": 2.58, "bond_order": 0.14}, {"atoms": "O7–O8", "length_ang": 1.638, "bond_order": 0.8}]}, {"point": "the products' complex", "molecules": "Si₅H₁₀O₂ + 4 H₂O", "free_energy_at_25_C_kJ_per_mol": {"ωB97M-V": -510.4, "PBE0-D3(BJ)": -489.7, "r²SCAN-D4": -503.1, "LC-ωPBE-D3(BJ)": -502.5, "ωB97M-V in C-PCM": -511.7}, "energy_without_thermal_terms_by_ωB97M-V_kJ_per_mol": -573.6, "centre": "Si2", "centre's_charge": 1.23, "centre's_neighbours": [{"atoms": "Si2–Si6", "group": "SiH₂(O)(Si), which leaves", "length_ang": 3.175, "bond_order": 0, "charge": 0.87}, {"atoms": "Si2–O1", "group": "OH", "length_ang": 1.649, "bond_order": 0.77, "charge": -0.9, "hydrogen_bonds_accepted": 1}, {"atoms": "Si2–Si3", "group": "SiH₂(Si)", "length_ang": 2.357, "bond_order": 0.92, "charge": 0.13}, {"atoms": "Si2–O7", "group": "O(Si)", "length_ang": 1.647, "bond_order": 0.72, "charge": -1.01, "hydrogen_bonds_accepted": 0}, {"atoms": "Si2–H13", "group": "H", "length_ang": 1.481, "bond_order": 0.89, "charge": -0.18}]}], "barrier": {"at_25_C_kJ_per_mol": {"ωB97M-V": 87.1, "PBE0-D3(BJ)": 72.4, "r²SCAN-D4": 54.7, "LC-ωPBE-D3(BJ)": 107.1, "ωB97M-V in C-PCM": 85.0}, "range_over_the_methods_kJ_per_mol": 52.4, "that_range_as_percent_of_ωB97M-V's_barrier": 60, "by_ωB97M-V_it_runs": "from the separate reactants to saddle 2", "its_parts_by_ωB97M-V_kJ_per_mol": {"energy_in_a_vacuum": 4.0, "the_continuum": 28.2, "zero_point_energy": 1.1, "thermal_enthalpy": -0.5, "minus_T_times_entropy": 54.3}, "the_same_rise_by_the_structures'_B3LYP-D4_kJ_per_mol": 76.9}, "rates": [{"celsius": 25, "barrier_by_ωB97M-V_kJ_per_mol": 87.1, "log10_of_the_rate_per_second_with_1_mol_per_L_of_etchant": {"ωB97M-V": -2.5, "PBE0-D3(BJ)": 0.1, "r²SCAN-D4": 3.2, "LC-ωPBE-D3(BJ)": -6.0, "ωB97M-V in C-PCM": -2.1}, "log10_of_the_dilute_rate_constant_from_the_separate_reactants_by_ωB97M-V_L_per_mol_s": -2.5}, {"celsius": 80, "barrier_by_ωB97M-V_kJ_per_mol": 97.7, "log10_of_the_rate_per_second_with_1_mol_per_L_of_etchant": {"ωB97M-V": -1.6, "PBE0-D3(BJ)": 0.6, "r²SCAN-D4": 3.2, "LC-ωPBE-D3(BJ)": -4.5, "ωB97M-V in C-PCM": -1.3}}], "another_path": {"mechanism": "oxidation in several steps", "points": ["the reactants' complex", {"point": "saddle 3", "what": "Between the two ends of its descents, Si2–O7 forms and H25 moves from O7 to O9.", "unstable_mode_per_cm": "354i", "that_mode_mostly_changes": ["O7–H25", "O9–H25"], "free_energy_at_25_C_kJ_per_mol": {"ωB97M-V": 65.6, "PBE0-D3(BJ)": 62.5, "r²SCAN-D4": 50.7, "LC-ωPBE-D3(BJ)": 68.3, "ωB97M-V in C-PCM": 65.5}, "energy_without_thermal_terms_by_ωB97M-V_kJ_per_mol": 14.3, "note": "By ωB97M-V, with the thermal terms, it lies under a neighbouring minimum, and so is no barrier from that side.", "centre": "Si2", "centre's_charge": 0.75, "centre's_neighbours": [{"atoms": "Si2–Si6", "group": "SiH₂(Si), which leaves", "length_ang": 2.362, "bond_order": 0.92, "charge": 0.17}, {"atoms": "Si2–O1", "group": "OH", "length_ang": 1.718, "bond_order": 0.66, "charge": -0.85, "hydrogen_bonds_accepted": 1, "angle_from_the_leaving_atom": 127}, {"atoms": "Si2–Si3", "group": "SiH₂(Si)", "length_ang": 2.348, "bond_order": 0.94, "charge": 0.17, "angle_from_the_leaving_atom": 110}, {"atoms": "Si2–O7", "group": "O(O)", "length_ang": 1.994, "bond_order": 0.32, "charge": -0.47, "hydrogen_bonds_accepted": 1, "angle_from_the_leaving_atom": 87}, {"atoms": "Si2–H13", "group": "H", "length_ang": 1.545, "bond_order": 0.77, "charge": -0.26, "angle_from_the_leaving_atom": 91}], "other_changing_bonds": [{"atoms": "O7–H25", "length_ang": 1.282, "bond_order": 0.35}, {"atoms": "O9–H25", "length_ang": 1.147, "bond_order": 0.49}], "other_imaginary_modes_counted_as_real_per_cm": ["14i"]}, {"point": "intermediate 2", "what": "an adduct", "molecules": "Si₅H₁₁O₃⁻ + H₃O⁺ + 2 H₂O", "free_energy_at_25_C_kJ_per_mol": {"ωB97M-V": 69.1, "PBE0-D3(BJ)": 65.6, "r²SCAN-D4": 53.9, "LC-ωPBE-D3(BJ)": 73.8, "ωB97M-V in C-PCM": 73.9}, "energy_without_thermal_terms_by_ωB97M-V_kJ_per_mol": 9.3, "centre": "Si2", "centre's_charge": 0.78, "centre's_neighbours": [{"atoms": "Si2–Si6", "group": "SiH₂(Si), which leaves", "length_ang": 2.363, "bond_order": 0.91, "charge": 0.16}, {"atoms": "Si2–O1", "group": "OH", "length_ang": 1.726, "bond_order": 0.64, "charge": -0.86, "hydrogen_bonds_accepted": 1, "angle_from_the_leaving_atom": 130}, {"atoms": "Si2–Si3", "group": "SiH₂(Si)", "length_ang": 2.35, "bond_order": 0.93, "charge": 0.16, "angle_from_the_leaving_atom": 109}, {"atoms": "Si2–O7", "group": "O(O)", "length_ang": 1.89, "bond_order": 0.4, "charge": -0.51, "hydrogen_bonds_accepted": 1, "angle_from_the_leaving_atom": 89}, {"atoms": "Si2–H13", "group": "H", "length_ang": 1.558, "bond_order": 0.74, "charge": -0.28, "angle_from_the_leaving_atom": 88}]}, {"point": "saddle 4", "what": "Between the two ends of its descents, H22 moves from O10 to O1.", "unstable_mode_per_cm": "493i", "that_mode_mostly_changes": ["O10–H22", "O1–H22"], "free_energy_at_25_C_kJ_per_mol": {"ωB97M-V": 75.3, "PBE0-D3(BJ)": 68.3, "r²SCAN-D4": 56.2, "LC-ωPBE-D3(BJ)": 80.0, "ωB97M-V in C-PCM": 81.1}, "energy_without_thermal_terms_by_ωB97M-V_kJ_per_mol": 25.2, "centre": "Si2", "centre's_charge": 0.83, "centre's_neighbours": [{"atoms": "Si2–Si6", "group": "SiH₂(Si), which leaves", "length_ang": 2.349, "bond_order": 0.93, "charge": 0.14}, {"atoms": "Si2–O1", "group": "OH₂", "length_ang": 1.795, "bond_order": 0.52, "charge": -0.75, "hydrogen_bonds_accepted": 0, "angle_from_the_leaving_atom": 112}, {"atoms": "Si2–Si3", "group": "SiH₂(Si)", "length_ang": 2.385, "bond_order": 0.87, "charge": 0.17, "angle_from_the_leaving_atom": 107}, {"atoms": "Si2–O7", "group": "O(O)", "length_ang": 1.785, "bond_order": 0.53, "charge": -0.57, "hydrogen_bonds_accepted": 0, "angle_from_the_leaving_atom": 106}, {"atoms": "Si2–H13", "group": "H", "length_ang": 1.55, "bond_order": 0.72, "charge": -0.27, "angle_from_the_leaving_atom": 94}], "other_changing_bonds": [{"atoms": "O1–H22", "length_ang": 1.176, "bond_order": 0.45}, {"atoms": "O10–H22", "length_ang": 1.244, "bond_order": 0.39}]}, "intermediate 1", "saddle 2", "the products' complex"], "barrier_at_25_C_kJ_per_mol": {"ωB97M-V": 87.1, "PBE0-D3(BJ)": 72.4, "r²SCAN-D4": 56.2, "LC-ωPBE-D3(BJ)": 107.1, "ωB97M-V in C-PCM": 85.0}}, "net_reaction": {"about": "That bond's reaction with the neutral reagent, between separate molecules in the continuum with no explicit water, each at 1 mol/L but for water, which is pure. The path's own products may differ from these, as by taking up water. Against eight measured equilibria, ωB97M-V's net reactions are 28 kJ/mol (109%) too favourable for the four in which HF replaces a borate's OH, and 6 (47%) off on average for the rest.", "smiles": "OO + O[SiH]1[SiH2][SiH2][SiH2][SiH2]1 >> O + O[SiH]1O[SiH2][SiH2][SiH2][SiH2]1", "free_energy_at_25_C_kJ_per_mol": {"ωB97M-V": -524.8, "PBE0-D3(BJ)": -497.8, "r²SCAN-D4": -512.8, "LC-ωPBE-D3(BJ)": -515.1, "CCSD(T)": -532.2, "ωB97M-V in C-PCM": -526.8}, "energy_without_thermal_terms_by_ωB97M-V_kJ_per_mol": -544.4}, "other_saddles_or_held_points": {"about": "These are the structures' own B3LYP-D4 energies, with no thermal terms, above the reactants' complex. None is on the paths above.", "list": [{"between": ["the products' complex", "intermediate 2"], "is_a_saddle": true, "energy_kJ_per_mol": 74.7, "changing_bonds_ang": ["Si–Si 2.43", "Si–O 1.78", "Si–O 2.65", "O–O 1.62", "O–H 1.54", "O–H 1.03"]}]}, "starts_in_the_search": 8224, "series": ["SiH(OH) in a ring of SiH₂, in which what changes is the ring's size", "SiH(OH)–SiH₂ in the ring SiH(OH)(SiH₂)₄ with each etchant"], "structures_ang": {"the separate cluster": ["O -2.512 -1.367 1.590", "Si -0.971 -0.918 1.117", "Si -0.404 -1.498 -1.100", "Si 1.392 -0.067 -1.670", "Si 1.587 1.478 0.109", "Si -0.496 1.389 1.199", "H -3.261 -1.011 1.086", "H -0.074 -1.629 2.065", "H -0.056 -2.937 -1.262", "H -1.563 -1.199 -1.987", "H 1.082 0.646 -2.940", "H 2.658 -0.825 -1.863", "H 1.958 2.842 -0.355", "H 2.640 1.004 1.049", "H -0.473 1.961 2.572", "H -1.506 2.131 0.392"], "the reactants' complex": ["O 1.570 -0.365 0.602", "Si 1.680 1.258 0.215", "Si 2.239 1.547 -2.058", "Si 0.223 1.027 -3.158", "Si -1.481 1.826 -1.724", "Si -0.436 2.301 0.343", "O -0.418 -3.594 1.556", "O -0.979 -2.728 2.564", "O 1.126 -1.217 3.168", "O -2.603 -1.005 1.081", "O -0.489 -1.700 -0.443", "H 0.842 -0.878 0.155", "H 2.679 1.823 1.157", "H 2.555 2.985 -2.292", "H 3.392 0.723 -2.512", "H 0.100 -0.451 -3.292", "H 0.134 1.622 -4.520", "H -2.555 0.808 -1.568", "H -2.097 3.058 -2.289", "H -0.251 3.776 0.456", "H -1.242 1.838 1.506", "H -0.417 -3.019 0.748", "H -0.186 -2.186 2.857", "H 1.374 -0.890 2.268", "H 1.891 -1.727 3.474", "H -2.128 -1.565 1.738", "H -2.574 -0.108 1.447", "H -1.331 -1.317 -0.088", "H -0.617 -1.843 -1.393"], "saddle 1": ["O 0.360 -0.566 -1.635", "Si 0.085 0.240 -0.138", "Si -1.393 -0.370 1.609", "Si -1.426 1.578 2.947", "Si -0.432 3.306 1.694", "Si 1.234 2.209 0.436", "O 1.320 -0.961 0.609", "O 2.598 -1.008 -0.105", "O -0.742 0.579 -3.861", "O 0.088 -3.124 -1.793", "O 0.771 -3.467 0.494", "H -0.048 -0.123 -2.419", "H -1.069 1.101 -0.735", "H -2.758 -0.621 1.060", "H -1.070 -1.536 2.485", "H -2.773 1.936 3.478", "H -0.546 1.329 4.127", "H 0.084 4.390 2.579", "H -1.442 3.928 0.791", "H 1.590 3.045 -0.749", "H 2.471 2.089 1.264", "H 0.192 -2.105 -1.816", "H 2.301 -1.098 -1.033", "H -0.090 1.127 -4.328", "H -1.442 1.201 -3.606", "H 0.743 -3.491 -2.411", "H 0.404 -3.392 -0.682", "H 0.020 -3.717 1.058", "H 0.968 -2.479 0.680"], "intermediate 1": ["O 1.717 0.357 1.211", "Si 0.430 -0.432 -0.187", "Si 2.200 -0.969 -1.640", "Si 1.462 -0.279 -3.770", "Si -0.897 -0.453 -3.675", "Si -1.304 -1.408 -1.560", "O -0.101 -1.528 1.041", "O 0.610 -1.628 2.335", "O -1.204 -0.422 3.854", "O 0.732 2.603 2.205", "O -1.886 1.725 2.246", "H 1.669 -0.278 1.966", "H -0.040 0.978 -0.320", "H 3.535 -0.405 -1.294", "H 2.337 -2.455 -1.669", "H 1.877 1.129 -4.027", "H 2.045 -1.121 -4.853", "H -1.432 -1.236 -4.825", "H -1.480 0.916 -3.764", "H -1.209 -2.890 -1.733", "H -2.704 -1.124 -1.122", "H -0.234 2.401 2.205", "H -0.071 -1.218 2.950", "H -1.519 0.330 3.298", "H -1.989 -0.970 4.007", "H 1.384 1.236 1.571", "H 0.835 3.359 1.606", "H -2.186 1.467 1.358", "H -2.578 2.315 2.584"], "saddle 2": ["O 1.644 0.240 1.286", "Si 0.534 -0.376 -0.133", "Si 2.258 -0.762 -1.688", "Si 1.357 -0.266 -3.810", "Si -0.978 -0.487 -3.530", "Si -1.189 -1.570 -1.446", "O -0.093 -1.590 0.890", "O 0.551 -1.707 2.391", "O -1.515 -0.485 3.660", "O 0.930 2.527 2.272", "O -1.741 1.885 2.212", "H 1.461 -0.429 2.022", "H -0.088 0.971 -0.285", "H 3.518 -0.011 -1.423", "H 2.591 -2.216 -1.655", "H 1.724 1.116 -4.230", "H 1.877 -1.202 -4.845", "H -1.615 -1.192 -4.679", "H -1.578 0.876 -3.455", "H -0.921 -3.019 -1.679", "H -2.586 -1.457 -0.936", "H -0.053 2.425 2.258", "H -0.217 -1.319 2.895", "H -1.659 0.346 3.151", "H -2.346 -0.977 3.576", "H 1.412 1.163 1.651", "H 1.121 3.276 1.686", "H -2.001 1.724 1.290", "H -2.398 2.514 2.552"], "the products' complex": ["O 1.794 0.955 0.967", "Si 1.718 1.223 -0.658", "Si 2.300 -0.711 -1.873", "Si 0.408 -2.100 -2.007", "Si -1.363 -0.735 -2.730", "Si -1.366 1.218 -1.413", "O 0.195 1.671 -1.101", "O 1.248 -1.430 1.922", "O -2.137 0.909 2.823", "O -1.453 -1.516 1.776", "O 0.071 2.486 2.498", "H 1.605 0.031 1.319", "H 2.581 2.397 -0.919", "H 2.680 -0.304 -3.255", "H 3.464 -1.405 -1.257", "H 0.629 -3.245 -2.933", "H 0.092 -2.647 -0.661", "H -2.680 -1.425 -2.643", "H -1.125 -0.365 -4.154", "H -2.075 0.981 -0.130", "H -2.024 2.354 -2.106", "H -1.747 -1.538 0.853", "H 1.613 -2.149 1.385", "H -2.837 1.321 2.295", "H -1.351 1.502 2.711", "H 0.260 -1.517 1.842", "H -1.738 -0.629 2.118", "H 0.504 2.704 3.338", "H 0.738 1.965 1.992"], "saddle 3": ["O 1.606 1.420 0.221", "Si 0.818 0.296 -0.813", "Si 1.798 -1.736 -1.465", "Si 0.682 -2.086 -3.511", "Si -1.538 -1.448 -3.051", "Si -1.435 0.349 -1.518", "O 0.158 -0.456 0.912", "O 1.229 -0.700 1.864", "O -1.333 0.897 2.268", "O -0.941 0.200 4.791", "O 0.016 3.077 1.740", "H 2.264 1.964 -0.240", "H 1.274 1.000 -2.111", "H 3.268 -1.622 -1.697", "H 1.579 -2.912 -0.575", "H 1.254 -1.200 -4.564", "H 0.761 -3.485 -4.019", "H -2.198 -2.594 -2.360", "H -2.334 -1.152 -4.275", "H -2.500 0.162 -0.492", "H -1.724 1.634 -2.216", "H -1.200 0.631 3.227", "H 1.752 0.125 1.774", "H -0.924 1.812 2.151", "H -0.665 0.232 1.613", "H -0.184 -0.404 4.856", "H -1.684 -0.292 5.176", "H 0.634 2.575 1.153", "H -0.432 3.711 1.160"], "intermediate 2": ["O 1.145 -1.846 -0.821", "Si -0.280 -0.898 -0.591", "Si -2.351 -1.906 -0.127", "Si -3.784 -0.466 -1.319", "Si -2.889 1.680 -0.938", "Si -0.553 1.449 -0.647", "O 0.296 -0.741 1.202", "O 0.580 -2.031 1.830", "O 2.527 2.966 1.480", "O 2.483 0.373 1.713", "O 3.596 -0.793 -0.280", "H 1.176 -2.272 -1.691", "H -0.605 -0.906 -2.115", "H -2.784 -1.974 1.300", "H -2.459 -3.290 -0.678", "H -5.212 -0.536 -0.896", "H -3.745 -0.786 -2.774", "H -3.270 2.664 -1.991", "H -3.459 2.177 0.349", "H 0.160 2.023 -1.824", "H -0.155 2.273 0.533", "H 1.521 -0.008 1.522", "H 1.130 -2.463 1.145", "H 2.809 3.405 2.299", "H 1.632 3.303 1.308", "H 2.480 1.383 1.620", "H 3.050 -0.028 0.960", "H 2.751 -1.248 -0.534", "H 4.210 -1.501 -0.033"], "saddle 4": ["O 2.001 0.564 -0.507", "Si 0.475 1.046 0.305", "Si -0.937 2.946 0.600", "Si -3.080 1.973 0.869", "Si -2.861 -0.352 0.553", "Si -0.653 -0.792 1.236", "O 1.458 1.724 1.631", "O 2.631 0.897 2.016", "O 2.260 -3.498 -0.478", "O 2.043 -1.317 -2.028", "O -0.482 -1.041 -2.904", "H 2.738 0.498 0.136", "H -0.192 0.898 -1.086", "H -0.718 3.899 1.728", "H -0.930 3.764 -0.649", "H -3.503 2.187 2.284", "H -4.135 2.575 0.004", "H -3.017 -0.697 -0.888", "H -3.902 -1.109 1.303", "H -0.193 -2.110 0.708", "H -0.596 -0.877 2.724", "H 2.030 -0.347 -1.249", "H 3.277 1.587 2.249", "H 3.119 -3.552 -0.030", "H 1.614 -3.395 0.240", "H 1.127 -1.344 -2.421", "H 2.135 -2.141 -1.470", "H -1.101 -1.711 -2.573", "H -0.607 -0.277 -2.304"]}, "run_times": ["search by a learned potential (OrbMol-v2) plus a model of solvation (29 atoms): 834 s on 32 vCPUs (AMD EPYC).", "convergence of saddles, with the descents to their ends, by B3LYP-D4 in C-PCM water, in PySCF, 5 runs (29 atoms): 761 to 1,153 s each on 16 vCPUs (AMD EPYC).", "relaxation of the lowest candidates by B3LYP-D4 in C-PCM water, in PySCF, 4 runs (29 atoms): 435 to 807 s each on 16 vCPUs (AMD EPYC, Intel Xeon).", "vibrations by B3LYP-D4 in C-PCM water, in PySCF, 8 runs (29 atoms): 406 to 905 s each on 32 vCPUs (AMD EPYC).", "def2-TZVPD single points in PySCF, in four functionals in SMD water, and in ωB97M-V also in C-PCM and a vacuum, 9 runs (29 atoms): 479 to 831 s each on 8 vCPUs (AMD EPYC, Intel Xeon).", "search by a learned potential (OrbMol-v2) plus a model of solvation, 3 runs (13 to 17 atoms): 121 to 168 s each on 16 vCPUs (AMD EPYC).", "relaxation of the lowest candidates by B3LYP-D4 in C-PCM water, in PySCF, 2 runs (16 to 17 atoms): 203 to 217 s each on 8 vCPUs (AMD EPYC).", "vibrations by B3LYP-D4 in C-PCM water, in PySCF, 2 runs (16 to 17 atoms): 179 to 190 s each on 16 vCPUs (AMD EPYC).", "relaxation of the lowest candidates by B3LYP-D4 in C-PCM water, in PySCF, 3 runs (3 to 13 atoms): 17 to 130 s each on 4 vCPUs (AMD EPYC).", "vibrations by B3LYP-D4 in C-PCM water, in PySCF, 3 runs (3 to 13 atoms): 7 to 184 s each on 4 vCPUs (AMD EPYC, Intel Xeon).", "search by a learned potential (OrbMol-v2) plus a model of solvation, 2 runs (3 to 4 atoms): 10 to 60 s each on 4 vCPUs (AMD EPYC).", "def2-TZVPD single points in PySCF, in four functionals in SMD water, and in ωB97M-V also in C-PCM and a vacuum, 5 runs (3 to 17 atoms): 18 to 241 s each on 4 vCPUs (AMD EPYC, Intel Xeon)."]}